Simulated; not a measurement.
{"formula": "AgScCr2O8·2H2O", "space_group": "P-1", "property": "band gap", "method": {"name": "HSE06, without phonons or spin–orbit coupling, but for the values that name the coupling", "program": "dft", "known_error": "We have no test on chromates, and in our tests on 35 oxides of other early transition metals with wide gaps, HSE06 lay 1.0 eV above the measured edge of absorption on average."}, "notes": ["The chromate ion also absorbs light below this gap, by an excitation within the ion, so the gap is no edge of absorption.", "HSE06's band edges were sought on its k-mesh, at points where the ground state's bands lie at or near their edges, and where its own levels pointed to a narrower gap. So a place that symmetry doesn't fix is usually taken from those bands, and is only rough.", "Coordinates of k are in the reciprocal axes of the conventional cell."], "structure": {"cell": {"a": 5.585, "b": 6.04, "c": 7.32, "alpha": 110.95, "beta": 90.16, "gamma": 117.43}, "sites": [["Ag", "1a", 0, 0, 0], ["Sc", "1b", 0, 0, 0.5], ["Cr", "2i", 0.3647, 0.7627, 0.1825], ["O", "2i", 0.1744, 0.9201, 0.2474], ["O", "2i", 0.2196, 0.4201, 0.5613], ["O", "2i", 0.2153, 0.4786, 0.2118], ["O", "2i", 0.319, 0.0367, 0.6759], ["O", "2i", 0.3883, 0.7025, 0.9539], ["H", "2i", 0.2415, 0.493, 0.459], ["H", "2i", 0.2938, 0.5633, 0.697]], "relaxed_in": "r²SCAN", "starting_structure": "a measured one from the Crystallography Open Database"}, "values": {"band_gap_eV": 2.84, "gap_type": "indirect", "valence_top_at": "zone-boundary point k = (0.5, −0.5, 0.5)", "conduction_bottom_at": "near k = (0, 0.33, 0.23)", "least_direct_gap_eV": 2.93, "least_direct_gap_at": "near k = (−0.01, 0.31, 0.3)", "band_gap_with_spin_orbit_eV": 2.8}, "ground_state": {"method": "r²SCAN", "program": "dft", "energy_above_hull_meV_per_atom": 0, "band_gap_eV": 1.7, "magnetic_order": "none"}, "notes_on_the_results": {"notes": ["The gap with spin–orbit coupling is HSE06's, less the 0.04 eV that the coupling takes from the gap in r²SCAN on this structure."]}, "run_times": {"this_property": ["HSE06 single point with band energies (18 atoms, 48 k-points, bands at 9 k-points): 29 s on 16 vCPUs (AMD EPYC).", "r²SCAN+SOC single point with band energies (18 atoms, 48 k-points, with a search for the band edges over many further k-points): 12 s on 16 vCPUs (AMD EPYC).", "Together these used 11 vCPU-minutes.", "Of these, the runs added for a study of the band edges with spin–orbit coupling (methods run: r²SCAN+SOC) used 3.2 vCPU-minutes.", "A calculation may also rest on runs that weren't added for it."]}}